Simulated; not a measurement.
{"series": "Reduction of M(IV) with only water's ligands, at a net charge of +2, to M(III), with a proton for each electron", "what_changes": "the element M", "about": "These values are gathered from the members' own records, and the series may have further members that aren't given here. A pair of members is compared in the methods that have both. The methods disagree on it if two put it in opposite orders, each by more than any stated margin, and it's otherwise too close to tell if one is within that margin. Signs are counted likewise. A percentage is null where the mean size is within the margin. Agreement between methods doesn't show that they're right.", "quantities": [{"quantity": "standard potential against the hydrogen electrode, in V, with 12 outer waters", "methods_and_checks": ["Single points in def2-TZVPD and SMD water, with any CCSD(T) in a local approximation (DLPNO) and near its basis limit, on B3LYP-D4's structures and vibrations of the lowest forms that a learned potential proposed, at 25 °C. Any CCSD(T) has ωB97M-V's outer waters. All methods share their arrangements, which scatter by about 6 kJ/mol a solute, so small differences between members may be chance. Against 76 potentials that were measured, or follow from measured constants, ωB97M-V's values with 12 outer waters were 0.20 V off on average (34% of their mean size), with a mean error of +0.12. The other methods' average misses were: PBE0-D3(BJ) 0.19, r²SCAN-D4 0.31, CCSD(T) 0.08 (on 12). Between like-charged cases that differ only in the ion or the ligand, the 104 changes were off by 35% of their measured mean size, and 96% of the 83 of 0.2 V or more had the right sign. Within one oxidation state, the 46 changes were off by 14% of their measured mean size, and 100% of the 35 of 0.2 V or more had the right sign. The check of ωB97M-V, whose marks were 0.3 V, 50% and 85%, was passed."], "members": [{"member": "Ti", "note": "[TiO(H₂O)₅]²⁺ + H⁺ + e⁻ ⇌ [Ti(OH)(H₂O)₅]²⁺.", "ωB97M-V": 0.33, "PBE0-D3(BJ)": 0.16, "r²SCAN-D4": -0.3}, {"member": "V", "note": "[VO(H₂O)₅]²⁺ + H⁺ + e⁻ ⇌ [V(OH)(H₂O)₅]²⁺. Its record lists a doubt.", "ωB97M-V": 0.66, "PBE0-D3(BJ)": 0.59, "r²SCAN-D4": 0.13}, {"member": "Mo", "note": "[MoO(H₂O)₅]²⁺ + H⁺ + e⁻ ⇌ [Mo(OH)(H₂O)₅]²⁺. Its record lists a doubt.", "ωB97M-V": 0.22, "PBE0-D3(BJ)": 0.43, "r²SCAN-D4": 0.29}, {"member": "Ru", "note": "[RuO(H₂O)₅]²⁺ + H⁺ + e⁻ ⇌ [Ru(OH)(H₂O)₅]²⁺.", "ωB97M-V": 1.32, "PBE0-D3(BJ)": 1.08, "r²SCAN-D4": 0.71}, {"member": "Ce", "note": "[CeO(H₂O)₆]²⁺ + 2 H₂O + H⁺ + e⁻ ⇌ [Ce(OH)(H₂O)₈]²⁺.", "ωB97M-V": 1.6, "PBE0-D3(BJ)": 1.47, "r²SCAN-D4": 0.83}, {"member": "Ir", "note": "[Ir(OH)₂(H₂O)₄]²⁺ + H⁺ + e⁻ ⇌ [Ir(OH)(H₂O)₅]²⁺.", "ωB97M-V": 1.29, "PBE0-D3(BJ)": 1.04, "r²SCAN-D4": 0.66}], "agreement": {"margin": 0.05, "all methods": {"on_each_member's_sign": {"agree": 5, "disagree": 1}, "on_each_pair's_order": {"agree": 12, "disagree": 2, "too_close_to_tell": 1}}, "PBE0-D3(BJ) against ωB97M-V": {"on_each_member's_sign": {"agree": 6, "disagree": 0}, "on_each_pair's_order": {"agree": 13, "disagree": 1, "too_close_to_tell": 1}, "mean_difference": -0.108, "mean_absolute_difference_as_percent_of_the_mean_size": 19.7, "mean_absolute_difference_in_changes_between_members_as_percent_of_their_mean_size": 27.1}, "r²SCAN-D4 against ωB97M-V": {"on_each_member's_sign": {"agree": 5, "disagree": 1}, "on_each_pair's_order": {"agree": 12, "disagree": 2, "too_close_to_tell": 1}, "mean_difference": -0.517, "mean_absolute_difference_as_percent_of_the_mean_size": 59.8, "mean_absolute_difference_in_changes_between_members_as_percent_of_their_mean_size": 43.0}}}, {"quantity": "standard potential against the hydrogen electrode, in V, with no outer waters", "methods_and_checks": ["Single points in def2-TZVPD and SMD water, with any CCSD(T) in a local approximation (DLPNO) and near its basis limit, on B3LYP-D4's structures and vibrations of the lowest forms that a learned potential proposed, at 25 °C. Each species' form was chosen by ωB97M-V, allowing for outer waters, and so needn't be its lowest without them, or in another method. Against 76 potentials that were measured, or follow from measured constants, ωB97M-V's values with no outer waters were 0.47 V off on average (83% of their mean size), with a mean error of +0.43. The other methods' average misses were: PBE0-D3(BJ) 0.36, r²SCAN-D4 0.27, LC-ωPBE-D3(BJ) 0.44, CCSD(T) 0.29 (on 12). Between like-charged cases that differ only in the ion or the ligand, the 104 changes were off by 29% of their measured mean size, and 99% of the 83 of 0.2 V or more had the right sign. Within one oxidation state, the 46 changes were off by 18% of their measured mean size, and 100% of the 35 of 0.2 V or more had the right sign. The check of ωB97M-V, whose marks were 0.3 V, 50% and 85%, was missed."], "members": [{"member": "Ti", "note": "[TiO(H₂O)₅]²⁺ + H⁺ + e⁻ ⇌ [Ti(OH)(H₂O)₅]²⁺.", "ωB97M-V": 0.37, "PBE0-D3(BJ)": 0.28, "r²SCAN-D4": -0.17, "LC-ωPBE-D3(BJ)": 0.41}, {"member": "V", "note": "[VO(H₂O)₅]²⁺ + H⁺ + e⁻ ⇌ [V(OH)(H₂O)₅]²⁺. Its record lists a doubt.", "ωB97M-V": 0.68, "PBE0-D3(BJ)": 0.61, "r²SCAN-D4": 0.17, "LC-ωPBE-D3(BJ)": 0.65}, {"member": "Mo", "note": "[MoO(H₂O)₅]²⁺ + H⁺ + e⁻ ⇌ [Mo(OH)(H₂O)₅]²⁺. Its record lists a doubt.", "ωB97M-V": -0.01, "PBE0-D3(BJ)": 0.11, "r²SCAN-D4": -0.02, "LC-ωPBE-D3(BJ)": 0.25}, {"member": "Ru", "note": "[RuO(H₂O)₅]²⁺ + H⁺ + e⁻ ⇌ [Ru(OH)(H₂O)₅]²⁺.", "ωB97M-V": 1.27, "PBE0-D3(BJ)": 1.04, "r²SCAN-D4": 0.68, "LC-ωPBE-D3(BJ)": 1.23}, {"member": "Ce", "note": "[CeO(H₂O)₆]²⁺ + H₂O + H⁺ + e⁻ ⇌ [Ce(OH)(H₂O)₇]²⁺.", "ωB97M-V": 1.45, "PBE0-D3(BJ)": 1.4, "r²SCAN-D4": 0.7, "LC-ωPBE-D3(BJ)": 1.56}, {"member": "Ir", "note": "[Ir(OH)₂(H₂O)₄]²⁺ + H⁺ + e⁻ ⇌ [Ir(OH)(H₂O)₅]²⁺.", "ωB97M-V": 1.34, "PBE0-D3(BJ)": 1.07, "r²SCAN-D4": 0.69, "LC-ωPBE-D3(BJ)": 1.23}], "agreement": {"margin": 0.05, "all methods": {"on_each_member's_sign": {"agree": 4, "disagree": 1, "too_close_to_tell": 1}, "on_each_pair's_order": {"agree": 11, "disagree": 1, "too_close_to_tell": 3}}, "PBE0-D3(BJ) against ωB97M-V": {"on_each_member's_sign": {"agree": 5, "disagree": 0, "too_close_to_tell": 1}, "on_each_pair's_order": {"agree": 14, "disagree": 0, "too_close_to_tell": 1}, "mean_difference": -0.0983, "mean_absolute_difference_as_percent_of_the_mean_size": 16.2, "mean_absolute_difference_in_changes_between_members_as_percent_of_their_mean_size": 23.2}, "r²SCAN-D4 against ωB97M-V": {"on_each_member's_sign": {"agree": 4, "disagree": 1, "too_close_to_tell": 1}, "on_each_pair's_order": {"agree": 11, "disagree": 1, "too_close_to_tell": 3}, "mean_difference": -0.508, "mean_absolute_difference_as_percent_of_the_mean_size": 59.6, "mean_absolute_difference_in_changes_between_members_as_percent_of_their_mean_size": 38.6}, "LC-ωPBE-D3(BJ) against ωB97M-V": {"on_each_member's_sign": {"agree": 5, "disagree": 0, "too_close_to_tell": 1}, "on_each_pair's_order": {"agree": 14, "disagree": 0, "too_close_to_tell": 1}, "mean_difference": 0.0383, "mean_absolute_difference_as_percent_of_the_mean_size": 11.5, "mean_absolute_difference_in_changes_between_members_as_percent_of_their_mean_size": 21.9}}}]}